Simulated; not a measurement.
{"formula": "Th2H2TeSe2", "space_group": "R-3m", "property": "effective masses", "method": {"name": "r²SCAN+rVV10 without spin–orbit coupling or phonons, as the bare bands' conductivity masses, averaged over each edge's carriers at 300 K", "program": "The DFT code and BoltzTraP2 26.3.1", "known_error": "We have no test on the bands of thorium, whose masses depend strongly on the functional."}, "notes": ["A carrier's mass is the harmonic mean over directions.", "The distance to the next band is the least at one k-point, among the states within 0.1 eV of the edge.", "In reality an actinide's 5f bands are much changed by spin–orbit coupling and by correlation, which are left out, so the figures for any edge that is made of them are only a rough guide.", "Coordinates of k are in the reciprocal axes of the conventional cell.", "The remaining notes are on the crystal's structure and ground state.", "The gap in r²SCAN+rVV10 is typically 20 to 30% too narrow, by our tests."], "values": {"electron_mass_mₑ": 0.72, "electron_masses_by_direction_mₑ": {"in the ab plane": 0.64, "along c": 0.95}, "electron_density_of_states_mass_mₑ": 0.67, "effective_density_of_conduction_states_at_300_K_per_cm3": 1.4e+19, "conduction_bottom_at": "Γ", "distance_to_the_next_conduction_band_eV": 0.06, "hole_mass_mₑ": 1.2, "hole_masses_by_direction_mₑ": {"in the ab plane": 0.94, "along c": 2.1}, "hole_density_of_states_mass_mₑ": 4.5, "effective_density_of_valence_states_at_300_K_per_cm3": 2.4e+20, "valence_top_at": "near k = (0.18, 0.18, 1.34)", "distance_to_the_next_valence_band_eV": 0.02}, "structure": {"cell": {"a": 4.111, "c": 33.171}, "sites": [["Th", "6c", 0, 0, 0.2638], ["H", "6c", 0, 0, 0.3964], ["Te", "3a", 0, 0, 0], ["Se", "6c", 0, 0, 0.1196]], "relaxed_in": "r²SCAN+rVV10", "starting_structure": "a calculated one from the Alexandria database"}, "ground_state": {"method": "r²SCAN+rVV10", "program": "dft", "energy_above_hull_meV_per_atom": 32, "magnetic_order": "none"}, "run_times": {"this_property": ["r²SCAN+rVV10 single point with band energies, 3 runs (7 atoms, 100 k-points): from 5 s (bands at 1 k-point) to 10 s (bands at 39 k-points) on 4 vCPUs (AMD EPYC), summing to 24 s.", "r²SCAN+rVV10 single point with band energies, 4 runs (7 atoms, 100 k-points): from 5 s (bands at 270 k-points) to 21 s (bands at 320 k-points) on 16 vCPUs, summing to 41 s.", "BoltzTraP2, band interpolation and Boltzmann transport (7 atoms, 5 bands, 601 irreducible k-points): 26 s on 4 vCPUs (AMD EPYC).", "Together these used 14 vCPU-minutes."]}}